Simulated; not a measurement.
{"formula": "LaSiAs3", "space_group": "Pna2_1", "property": "surface energy and band edges", "of": {"face": "(1 1 0)", "termination": "As (out of SiAs), with SiAs at 0.26 Å, La (out of LaAs) at 0.47 Å, La at 1.55 Å, As (out of LaAs) at 1.72 Å, Si (out of SiAs) at 2.21 Å and As at 2.40 Å beneath it as cut"}, "method": {"name": "r²SCAN on a slab", "program": "dft"}, "notes": ["The cut isn't flat, but goes round some atoms.", "The cut breaks 9.8 La–As (3.12 to 3.41 Å) and 2.4 Si–As (2.36 to 2.37 Å) bonds per nm², for the two new faces together.", "The slab is bare and stoichiometric. A learned potential (PET-OMat) chose its cut and starting positions, from which r²SCAN relaxed it, with its middle held."], "caution": "Some of these results are doubtful; see the notes after them.", "structure": {"cell": {"a": 6.126, "b": 26.546, "c": 5.998}, "sites": [["La", "4a", 0.0185, 0.091, 0.0006], ["La", "4a", 0.0192, 0.4026, 0.5], ["Si", "4a", 0.0642, 0.7942, 0.0808], ["Si", "4a", 0.1101, 0.2916, 0.0789], ["As", "4a", 0.0128, 0.3736, 0.998], ["As", "4a", 0.0234, 0.7888, 0.4718], ["As", "4a", 0.0227, 0.1233, 0.4979], ["As", "4a", 0.0714, 0.2851, 0.4704], ["As", "4a", 0.1993, 0.5021, 0.2139], ["As", "4a", 0.2011, 0.5021, 0.7936]], "relaxed_in": "r²SCAN", "starting_structure": "a calculated one from the Materials Project", "slab": {"atoms": 80, "thickness_A": 11.9, "surface_cell": {"a": 6.0, "b": 27.24, "gamma": 90.0}}}, "values": {"surface_energy_J_per_m2": null, "ionisation_energy_eV": null, "electron_affinity_eV": null}, "ground_state": {"method": "r²SCAN", "program": "dft", "energy_above_hull_meV_per_atom": 5, "magnetic_order": "none"}, "notes_on_the_results": {"notes": ["More than 3.5 Å below the face, neighbouring atoms move 0.5 Å against each other as the slab relaxes, so it may no longer be a piece of this crystal. So its figures are unreliable, and none is given as a value.", "The remaining notes are on the crystal's structure and ground state.", "Learned potentials relaxed some other structures of this formula and put them higher, and DFT didn't calculate them, so one may still be lower.", "In r²SCAN, a gap as narrow as this crystal's is often half the real one, or less."], "on_the_method": {"known_error": "None applies, since it gives no value."}}, "run_times": {"this_property": ["The learned potential PET-OMat, first guess at the structure, which DFT may not use (40 atoms): 14 s on 4 vCPUs (AMD EPYC).", "The learned potential PET-OMat, screening and relaxations of candidate slabs, 3 runs (at most 128 atoms): from 2.0 min (1 face) to 6.2 min (12 faces) on 16 vCPUs (AMD EPYC), summing to 11 min.", "r²SCAN relaxation in a fixed cell, 9 runs (cell with vacuum): from 54 s (40 atoms, 16 k-points, 6 steps) to 6.1 min (120 atoms, 14 k-points, 4 steps) on 16 vCPUs (AMD EPYC), summing to 23 min.", "r²SCAN single point, 15 runs: from 17 s (40 atoms, 9 k-points, cell with vacuum) to 9.5 min (120 atoms, 30 k-points, cell with vacuum) on 16 vCPUs (AMD EPYC), summing to 29 min.", "r²SCAN single point with band energies, 4 runs: from 24 s (40 atoms, 25 k-points, bands at 1 k-point) to 8.1 min (120 atoms, 10 k-points, bands at 13 k-points, cell with vacuum) on 16 vCPUs (AMD EPYC), summing to 14 min.", "HSE06 single point with band energies, 3 runs (40 atoms, 9 k-points): from 94 s (bands at 4 k-points) to 2.9 min (bands at 12 k-points) on 32 vCPUs (AMD EPYC), summing to 6.8 min.", "HSE06 single point, 3 runs (cell with vacuum): from 2.3 min (40 atoms, 9 k-points) to 9.8 min (80 atoms, 4 k-points) on 16 vCPUs (AMD EPYC), summing to 19 min.", "Together these used 29 vCPU-hours.", "These runs were for 5 cuts of its faces together."]}}